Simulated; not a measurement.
{"formula": "Ba3Ir2O7", "space_group": "I4/mmm", "property": "plasma frequency and Fermi velocity", "method": {"name": "r²SCAN", "program": "The DFT code and BoltzTraP2 26.3.1", "known_error": "In our tests on 28 metals, its plasma frequencies missed the measured ones by 13% in the median and were mostly too high, most of all in the magnets Fe and FeSn, at 1.7 and 2.6 times the measured."}, "notes": ["BoltzTraP2 interpolated the bands from 741 irreducible k-points. The sums over the Fermi surface are at 300 K, without spin–orbit coupling. The plasma frequency is Drude's, unscreened. All electrons are taken to have one mean free path λ, which isn't calculated. Correlations that make electrons heavier are left out.", "These are the figures of the magnetic order that is given, and can change much with that order.", "The remaining notes are on the crystal's structure and ground state.", "Without a U, r²SCAN can turn an insulating oxide or halide with moments into a metal.", "The magnetic orders were compared without spin–orbit coupling, which is strong on Ir, and can change which is lowest.", "r²SCAN can give a metal moments that are too large, or that the real one lacks, and can choose the wrong order."], "caution": "Some of these results are doubtful; see the notes after them.", "values": {"plasma_frequency_eV": 2.67, "rms_fermi_velocity_1e5_m_per_s": 3.13, "resistivity_times_mean_free_path_1e-16_ohm_m2": 22.6, "lowest_plasma_frequency_eV": 0.18, "highest_plasma_frequency_eV": 3.27, "resistivity_times_mean_free_path_along_best_axis_1e-16_ohm_m2": 15.1, "resistivity_times_mean_free_path_along_worst_axis_1e-16_ohm_m2": null}, "structure": {"cell": {"a": 4.014, "c": 21.484}, "sites": [["Ba", "2a", 0, 0, 0], ["Ba", "4e", 0, 0, 0.1842], ["Ir", "4e", 0, 0, 0.4037], ["O", "2b", 0, 0, 0.5], ["O", "4e", 0, 0, 0.3095], ["O", "8g", 0, 0.5, 0.0958]], "relaxed_in": "r²SCAN", "starting_structure": "a calculated one from the Alexandria database"}, "ground_state": {"method": "r²SCAN", "program": "dft", "energy_above_hull_meV_per_atom": 55, "magnetic_order": "antiferromagnetic"}, "notes_on_the_results": {"notes": ["The plasma frequency is 3.27 eV in the ab plane and 0.18 along c, with a root mean square of 2.67. On their own k-mesh, these sums have 0.40 states per eV and atom at the Fermi level.", "The resistivity times λ is 15.1 × 10⁻¹⁶ Ω m² in the ab plane and 4600 along c, with a harmonic mean of 22.6. A product of over 999 isn't given as a value, since it is only rough, and the k-mesh's noise can make it far too low.", "A plasma frequency under 0.2 eV may be mostly the k-mesh's noise.", "The remaining notes are on the crystal's structure and ground state.", "Spin–orbit coupling takes the ground state's largest spin moment from 0.34 to 0.13 μB."]}, "run_times": {"this_property": ["r²SCAN single point with band energies, 7 runs (12 atoms, 576 k-points, spin-polarised): from 24 s (bands at 60 k-points) to 72 s (bands at 741 k-points) on 16 vCPUs (AMD EPYC), summing to 5.4 min.", "BoltzTraP2, band interpolation and Boltzmann transport, 4 runs (12 atoms, 16 bands): from 4 s (60 irreducible k-points) to 8 s (741 irreducible k-points) on 4 vCPUs (Intel Xeon), summing to 20 s.", "Together these used 87 vCPU-minutes."]}}